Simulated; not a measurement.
{"formula": "Mn2Al3Si3O11(OH)3", "space_group": "P2_1/m", "property": "relaxed structure and ground state", "method": {"name": "revPBE+D3", "program": "dft", "in_general": "The crystal is relaxed with density functional theory in a plane-wave PAW code, using revPBE+D3, with spin. That is revPBE, a GGA functional, with the D3(BJ) correction for dispersion forces. DFT starts from a learned potential's guess (PET-MAD or PET-OMat) where that lies near the starting structure, and from the starting structure too where the guess goes far. A few collinear magnetic orders are tried wherever a moment survives, and the relaxation keeps the starting symmetry unless such an order lowers it. All this is at 0 K, for perfectly ordered crystals, without zero-point energy, spin–orbit coupling or a Hubbard U.", "caveats": ["This is ideal sursassite. The mineral also holds some Ca, Mg and Fe."]}, "caution": "Some of these results are doubtful; see the notes after them.", "structure": {"cell": {"a": 8.654, "b": 5.765, "c": 9.673, "beta": 109.01}, "sites": [["Mn", "2e", 0.2479, 0.25, 0.3289], ["Mn", "2e", 0.3354, 0.25, 0.6879], ["Al", "2a", 0, 0, 0], ["Al", "2b", 0.5, 0, 0], ["Al", "2c", 0, 0, 0.5], ["H", "2e", 0.0544, 0.25, 0.7357], ["H", "2e", 0.2104, 0.25, 0.9701], ["H", "2e", 0.4466, 0.25, 0.1775], ["Si", "2e", 0.6553, 0.25, 0.4867], ["Si", "2e", 0.7076, 0.25, 0.805], ["Si", "2e", 0.8062, 0.25, 0.1947], ["O", "2e", 0.0578, 0.25, 0.6328], ["O", "2e", 0.0899, 0.25, 0.923], ["O", "2e", 0.4099, 0.25, 0.0672], ["O", "2e", 0.4921, 0.25, 0.348], ["O", "2e", 0.5729, 0.25, 0.8942], ["O", "2e", 0.5872, 0.25, 0.6308], ["O", "2e", 0.9103, 0.25, 0.0801], ["O", "2e", 0.9515, 0.25, 0.3601], ["O", "4f", 0.1839, 0.5149, 0.1708], ["O", "4f", 0.2292, 0.5122, 0.5009], ["O", "4f", 0.3096, 0.5208, 0.8309]], "relaxed_in": "revPBE+D3", "starting_structure": "a measured one from the Crystallography Open Database", "before_relaxation": {"space_group": "P2_1/m", "cell": {"a": 8.709, "b": 5.794, "c": 9.779, "beta": 108.95}, "sites": [["Mn", "2e", 0.2283, 0.25, 0.3252], ["Mn", "2e", 0.33, 0.25, 0.6869], ["Al", "2a", 0, 0, 0], ["Al", "2b", 0.5, 0, 0], ["Al", "2c", 0, 0, 0.5], ["H", "2e", 0.06, 0.25, 0.731], ["H", "2e", 0.2068, 0.25, 0.966], ["H", "2e", 0.44, 0.25, 0.176], ["Si", "2e", 0.6545, 0.25, 0.4941], ["Si", "2e", 0.7065, 0.25, 0.8067], ["Si", "2e", 0.8072, 0.25, 0.1917], ["O", "2e", 0.0627, 0.25, 0.631], ["O", "2e", 0.0879, 0.25, 0.9272], ["O", "2e", 0.4152, 0.25, 0.0706], ["O", "2e", 0.4888, 0.25, 0.3565], ["O", "2e", 0.5714, 0.25, 0.8935], ["O", "2e", 0.5893, 0.25, 0.6366], ["O", "2e", 0.9141, 0.25, 0.0807], ["O", "2e", 0.9487, 0.25, 0.3515], ["O", "4f", 0.1858, 0.5177, 0.1668], ["O", "4f", 0.2399, 0.5132, 0.4995], ["O", "4f", 0.3093, 0.5246, 0.837]]}}, "values": {"volume_Å3_per_atom": 9.12, "density_g_per_cm3": 3.65, "formation_energy_eV_per_atom": -2.311, "band_gap_eV": 2.65, "least_direct_gap_eV": 2.65, "magnetic_order": "antiferromagnetic", "net_spin_moment_μB_per_formula_unit": 0.0, "largest_atomic_spin_moment_μB": 4.16}, "measured": ["The calculation began from the structure of COD 9013690 (Nagashima et al., American Mineralogist, 2009, doi:10.2138/am.2009.3223)."], "notes_on_the_results": {"notes": ["Relaxed Mn₂Al₃Si₃O₁₁(OH)₃: space group P2_1/m, 50 atoms in the primitive cell, 9.12 Å³ per atom, 3.65 g/cm³", "Neighbours: Mn1 has 6 O (5 at 2.06 to 2.29 and 1 at 2.68 Å) [MnO₆ octahedron, uneven bonds, angles 68 to 104°; 3 more O at 3.12 to 3.18 Å]. Mn2 has 7 O at 2.15 to 2.42 Å. Al1 and Al2 have 6 O at 1.85 to 1.99 Å [AlO₆ octahedron, angles 82 to 98°]. Al3 has 6 O (2 at 1.89, 2 at 1.93 and 2 at 1.98 Å) [AlO₆ octahedron, angles 82 to 98°]. H1, H2 and H3 have 1 O at 0.99 to 1.01 Å, and face 1 O at 1.57 to 1.74 Å (O–H···O 169 to 176°). Si1, Si2 and Si3 have 4 O at 1.60 to 1.68 Å [SiO₄ tetrahedron, angles 102 to 114°]. O1 has 1 H at 1.01 Å, 2 Al at 1.89 Å (Al–O–Al 100°) and 1 Mn at 2.29 Å. O2 and O3 have 1 H at 0.99 to 1.01 Å and 2 Al at 1.85 to 1.90 Å (Al–O–Al 99 to 102°). O4 has 1 H at 1.57 Å on another atom, 1 Si at 1.60 Å and 1 Mn at 2.06 Å (Si–O–Mn 132°). O5 has 1 Si at 1.66 Å, 2 Al at 1.99 Å and 1 Mn at 2.35 Å. O6 has 2 Si at 1.67 and 1.68 Å (124° apart) and 1 Mn at 2.42 Å. O7 has 1 Si at 1.64 Å and 2 Al at 1.92 Å. O8 has 1 Si at 1.68 Å, 2 Al at 1.93 Å and 1 Mn at 2.68 Å. O9 and O11 have 1 Si at 1.62 to 1.63 Å, 1 Al at 1.89 to 1.91 Å and 1 Mn at 2.10 to 2.15 Å. O10 has 1 Si at 1.68 Å, 1 Al at 1.98 Å (Si–O–Al 127°) and 2 Mn at 2.29 and 2.31 Å. The shortest Al–Al distance is 2.88 Å, Si–Si 2.96 Å, Al–Si 2.99 Å, Mn–Si 3.05 Å, Mn–Al 3.22 Å and Mn–Mn 3.30 Å.", "Formation energy: −2.311 eV per atom, from antiferromagnetic γ-Mn (space group I4/mmm, not its usual form), fcc Al (space group Fm-3m), H₂ molecules, Si (space group Fd-3m) and O₂ molecules.", "D3's coefficients for Mn aren't steady in this crystal. As its lengths go from 85% to 102%, their change moves D3's energy by 66 meV per atom, by the program s-dftd3. In our tests of HSE06+D3, crystals in which it moved by over 8 meV per atom typically came out 2% larger in volume than in r²SCAN+rVV10, and others 3% smaller. So this cell and its energy may be false.", "Magnetism: antiferromagnetic, with no net moment. Spins are opposed in all of the Mn1–Mn2 pairs at 3.30 Å and in half at 4.66 Å. The moments within atomic spheres, whose radii are about 0.4 of each atom's shortest bond and so grow with it, are Mn1 ±4.06, Mn2 ±4.16, O4 ±0.04, O11 ±0.03 μB.", "This is the lowest state found from 23 collinear starts. On the structure relaxed from parallel spins, rougher runs with fewer k-points give the states these energies in meV per Mn, by the share of Mn1–Mn2 pairs that are opposed: this order (all at 3.30 Å, half at 4.66 Å and all at 6.49 Å), −12.0; all at 3.30 Å, half at 4.66 Å and none at 6.49 Å, −12.0; all at 3.30 Å, none at 4.66 Å and all at 6.49 Å, −10.3; all at 3.30 Å, all at 4.66 Å and none at 6.49 Å, −10.0; parallel, 0. With the full k-points, and relaxed only where that promised a gain, this state lies 12.0 meV per Mn below parallel spins. Relaxing this order promised next to no gain, so its structure is the one to which the parallel start relaxed. The list leaves out further states, from −9.6 up.", "Band gap (revPBE+D3): 2.65 eV, direct. That is in the zone of the magnetic cell, which is twice as large as the crystal's primitive cell and folds its bands."], "on_the_method": {"caveats": ["D3's coefficients for Mn aren't steady in this crystal. As its lengths go from 85% to 102%, their change moves D3's energy by 66 meV per atom, by the program s-dftd3. In our tests of HSE06+D3, crystals in which it moved by over 8 meV per atom typically came out 2% larger in volume than in r²SCAN+rVV10, and others 3% smaller. So this cell and its energy may be false.", "D3's coefficients change steeply with this crystal's size, which may have given it a false cell, energy, modulus or magnetic order."]}}, "run_times": {"this_calculation": ["The learned potential PET-OMat, first guess at the structure, which DFT may not use (50 atoms): 17 s on 4 vCPUs (AMD EPYC).", "revPBE+D3 single point, 21 runs (spin-polarised): from 10 s (100 atoms, 8 k-points, light settings) to 96 s (100 atoms, 48 k-points) on 16 vCPUs, summing to 9.4 min.", "revPBE+D3 single point, 9 runs (50 atoms, spin-polarised, light settings): from 44 s to 85 s (both of those: 18 k-points) on 4 vCPUs (Intel Xeon), summing to 9.4 min.", "revPBE+D3 relaxation (50 atoms, 24 k-points, spin-polarised, 6 steps): 13 s on 16 vCPUs (AMD EPYC).", "revPBE+D3 single point with band energies, 2 runs (100 atoms, 48 k-points, spin-polarised): 3.1 min (bands at 29 k-points) and 3.7 min (bands at 79 k-points) on 16 vCPUs (Intel Xeon).", "s-dftd3, D3 dispersion energies at several volumes (50 atoms): 1 s on 4 vCPUs (AMD EPYC).", "Together these used 5.0 vCPU-hours."]}}